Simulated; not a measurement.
{"conductor": "NiAl (CsCl type)", "boundary": "Σ9 (221)[1-10] symmetric tilt boundary", "disorientation_deg": 38.9, "guest": "Ti in place of Al", "series": ["The resistance that guests add to the Σ9 (221)[1-10] symmetric tilt boundary of NiAl (CsCl type)", "The resistance that Ti adds to conductors' grain boundaries"], "method": "Landauer transmission at zero bias between two semi-infinite perfect crystals, from plane-wave PAW DFT in our DFT code, in r²SCAN, PBEsol and LAK (the meta-GGA of Lebeda, Aschebrock and Kümmel), all on one structure. The junction's potential comes from a slab of 102 atoms, with about 15 Å or more of each crystal, k-points that span 38 Å or more, a Gaussian smearing of 0.1 eV and no search for lower electronic states. Each crystal's potential comes from a bulk run of its own. The plane waves fade out smoothly around 480 eV in r²SCAN, 360 eV in PBEsol and 570 eV in LAK. The conductance per area, G, is averaged over the electrons' energies at 300 K, with the atoms at rest, and is summed over 599 inequivalent k-points in r²SCAN, which the program refined. With G₁ and G₂ the perfect crystals' ballistic conductances, the specific resistance is 1/G − (1/G₁ + 1/G₂)/2, a formula that takes the arriving electrons' directions to be randomised. 1 fΩ m² is 10⁻¹⁵ Ω m². Those sizes and methods are of the cell with 4.06 guests per nm². The clean boundary has the same cutoffs, in its own repeat.", "structure_found_by": "The clean boundary is flat, ordered and at 0 K. 5,180 trials on interatomic potentials, ranked by the learned potential PET-MAD, proposed its forms, at the crystal's own composition. r²SCAN relaxed the best in a periodic bicrystal, whose boundaries are about 14 Å apart, and this is the lowest that ended soundly, or the simplest that ties with it. It was then set between two perfect crystals at r²SCAN's lattice, which were held at the offset of that bicrystal's grains, and r²SCAN relaxed the 20 Å between them again, in a slab with about 7 Å or more of each. At 1.35 guests per nm², a learned potential proposed the guest's sites, r²SCAN relaxed 6 of them, and the lowest sound one was taken. Each denser cell starts from that site in a smaller repeat, with no new search, so it needn't be the lowest form at its coverage, and whether it would form wasn't calculated. Every cell was relaxed as a bicrystal with guests at one of its two boundaries, whose grains could part and slide, and then between perfect crystals as the clean one was. The guests are an ordered array, and not a random one. The dilute guest had no moment over 0.1 μB, so no cell has spin.", "tests": "On 15 ordered grain boundaries in 11 conductors, 25 Å of each crystal in the slab changed the resistance by at most 0.5%. Relaxing a region about 10 Å thicker around each of those boundaries changed its resistance by at most 2%. As a second code, SIESTA with TBtrans repeated 200 of our smaller ordered boundaries in PBEsol, on the same structures and by the same formula. Of those, 95 had a guest, and 183 were drawn at random. It gave no result on 2 more. Our DFT code's whole resistance differed from SIESTA's by a median 1.3%, and by at most 20%. In seven null tests, in which the guest was the host's own atom in a shaken supercell, the resistance came within 1.5% of the clean boundary's, and our margin for a real change is twice that. Without the refined run, what the guests add in the main method moved by a median 0.2% of the clean boundary's resistance, and by at most 3%, in 51 cells of 19 cases. A null test at copper's coherent twin was then 3.6% off, so without that run the margin is 7% at a boundary that reflects under a tenth.", "lab_check": "We found no usable measurement of what a known amount of an impurity adds to a boundary's resistance. On elemental metals' clean boundaries this method missed its lab check, as in earlier studies, since real polycrystals resisted up to several times as much.", "doubts": ["Some of these results are doubtful; see the notes after them."], "the_dilute_site": {"about": "In r²SCAN, PBEsol and RPBE, on r²SCAN's structures, scaled to each method's lattice, at a fixed length and at 0 K. A negative energy favours the boundary over the guest's lowest such site in the bulk. In 20 tests, twice the area moved such an energy by about 0.04 eV on average (3 to 6% of the mean size), and by 0.2 eV at most. The lab check above isn't of these energies.", "sort": "in place of Al", "distance_from_the_boundary's_plane_A": 2.04, "segregation_energy_eV": {"r²SCAN": -0.53, "PBEsol": -0.46, "RPBE": -0.45}}, "by_coverage": [{"guests_per_nm2": 1.35, "guests'_spacing_along_their_rows_and_between_those_A": [8.6, 8.6], "doubts": ["Some of these results are doubtful; see the notes after them."], "results": {"r²SCAN": {"specific_resistance_fOhm_m2": 1.15, "conductance_per_fOhm_m2": 0.4788, "perfect_crystal's_ballistic_conductance_per_fOhm_m2": 1.06, "percent_of_channels_reflected": 54.8, "program's_estimate_of_the_k_sum's_error_in_the_conductance_percent": 0.8}, "PBEsol": {"specific_resistance_fOhm_m2": 1.09, "conductance_per_fOhm_m2": 0.4918, "perfect_crystal's_ballistic_conductance_per_fOhm_m2": 1.06, "percent_of_channels_reflected": 53.8, "program's_estimate_of_the_k_sum's_error_in_the_conductance_percent": 0.7}, "LAK": {"specific_resistance_fOhm_m2": 1.21, "conductance_per_fOhm_m2": 0.4647, "perfect_crystal's_ballistic_conductance_per_fOhm_m2": 1.06, "percent_of_channels_reflected": 56.1, "program's_estimate_of_the_k_sum's_error_in_the_conductance_percent": 0.7}}, "clean_boundary's_specific_resistance_fOhm_m2": {"r²SCAN": 1.11, "PBEsol": 1.06, "LAK": 1.18}, "added_resistance_fOhm_m2": {"r²SCAN": 0.03, "PBEsol": 0.03, "LAK": 0.03}, "added_as_percent_of_the_clean": {"r²SCAN": 3, "PBEsol": 3, "LAK": 2}, "agreement": "The change is within our margin of 3% in some of the methods.", "in_r²SCAN": {"guest's_neighbours_within_1.25_times_its_shortest_bonds_A": {"Ni": [2.45, 2.45, 2.49, 2.49, 2.54, 2.63, 2.86], "Al": [2.69, 2.86, 2.87, 2.87, 2.98, 2.98]}, "widening_over_the_clean_boundary_A": 0.0, "grains'_slide_from_the_start_A": 0.03, "largest_change_in_a_distance_under_3.5_A_from_the_start_A": 0.01, "guest's_Bader_charge_e": 1.36}, "notes_on_the_results": {"doubts": ["In r²SCAN and PBEsol and LAK this cell or the clean one lacks the second, refined self-consistent run, so their difference is less sure."]}}, {"guests_per_nm2": 4.06, "guests'_spacing_along_their_rows_and_between_those_A": [4.0, 6.1], "doubts": ["Some of these results are doubtful; see the notes after them."], "results": {"r²SCAN": {"specific_resistance_fOhm_m2": 1.36, "conductance_per_fOhm_m2": 0.4332, "perfect_crystal's_ballistic_conductance_per_fOhm_m2": 1.06, "percent_of_channels_reflected": 59.1, "program's_estimate_of_the_k_sum's_error_in_the_conductance_percent": 0.7}, "PBEsol": {"specific_resistance_fOhm_m2": 1.31, "conductance_per_fOhm_m2": 0.4437, "perfect_crystal's_ballistic_conductance_per_fOhm_m2": 1.06, "percent_of_channels_reflected": 58.3, "program's_estimate_of_the_k_sum's_error_in_the_conductance_percent": 0.7}, "LAK": {"specific_resistance_fOhm_m2": 1.43, "conductance_per_fOhm_m2": 0.4214, "perfect_crystal's_ballistic_conductance_per_fOhm_m2": 1.06, "percent_of_channels_reflected": 60.1, "program's_estimate_of_the_k_sum's_error_in_the_conductance_percent": 0.7}}, "clean_boundary's_specific_resistance_fOhm_m2": {"r²SCAN": 1.11, "PBEsol": 1.06, "LAK": 1.18}, "added_resistance_fOhm_m2": {"r²SCAN": 0.25, "PBEsol": 0.25, "LAK": 0.25}, "added_as_percent_of_the_clean": {"r²SCAN": 22, "PBEsol": 24, "LAK": 21}, "agreement": "All 3 methods with a value have it raise the resistance, by 21% to 24%.", "in_r²SCAN": {"guest's_neighbours_within_1.25_times_its_shortest_bonds_A": {"Ni": [2.44, 2.44, 2.47, 2.47, 2.55, 2.6, 2.92], "Al": [2.71, 2.85, 2.85, 2.91, 2.96, 2.96]}, "widening_over_the_clean_boundary_A": -0.03, "grains'_slide_from_the_start_A": 0.15, "largest_change_in_a_distance_under_3.5_A_from_the_start_A": 0.11, "guest's_Bader_charge_e": 1.36}, "notes_on_the_results": {"doubts": ["In r²SCAN and PBEsol and LAK this cell or the clean one lacks the second, refined self-consistent run, so their difference is less sure."]}}], "the_boundary": {"about": "In r²SCAN, for the clean boundary in the periodic bicrystal. A bond joins unlike atoms within 3.1 Å. An atom is disturbed if its neighbours lie, as a root mean square, over a tenth of the shortest bond from their places in either grain.", "lattice_constants_A": [2.864, 2.864, 2.864], "energy_J_m2": 1.198, "excess_volume_A3_per_A2": 0.5, "repeat's_area_A2": 24.6, "the_boundary's_plane_is": "no mirror or glide plane", "disturbed_atoms_per_nm2": 61.0, "net_bonds_missing_per_nm2": 24.4, "shortest_distances_A": {"bicrystal": {"Al–Al": 2.65, "Al–Ni": 2.34, "Ni–Ni": 2.4}, "bulk": {"Al–Al": 2.86, "Al–Ni": 2.48, "Ni–Ni": 2.86}}}, "structure_at_4.06_guests_per_nm2": {"guest's_place_among_the_atoms_between_counted_from_0": 15, "repeat_in_the_plane_A": [[4.05, 0.0, 0.0], [2.025, 6.075, 0.0]], "lower_crystal": {"fills_the_heights_below_A": 4.279, "vectors_A": [[4.05, 0.0, 0.0], [-2.025, 6.075, 0.0], [0.0, -2.7, 0.9546]], "atoms_A": [["Ni", 2.024, 4.887, 4.518], ["Al", 2.024, 4.212, 6.904]]}, "atoms_between_A": [["Ni", 2.024, 4.893, 4.521], ["Al", 4.049, 3.542, 4.993], ["Ni", 2.024, 2.188, 5.463], ["Al", 4.049, 0.844, 5.952], ["Ni", 4.049, 5.571, 6.431], ["Al", 2.024, 4.211, 6.905], ["Ni", 4.05, 2.874, 7.369], ["Al", 2.024, 1.531, 7.857], ["Ni", 4.049, 0.153, 8.335], ["Al", 4.049, 4.885, 8.81], ["Ni", 2.024, 3.558, 9.339], ["Al", 4.049, 2.157, 9.774], ["Ni", 2.024, 0.858, 10.174], ["Al", 2.024, 5.621, 10.818], ["Ni", 4.049, 4.117, 11.115], ["Ti", 2.024, 2.885, 11.803], ["Ni", 4.049, 1.614, 12.289], ["Ni", 2.024, 0.032, 12.448], ["Al", 2.024, 5.588, 13.559], ["Al", 4.049, 3.674, 13.643], ["Al", 2.024, 1.611, 14.197], ["Ni", 2.024, 3.815, 15.074], ["Ni", 4.049, 5.495, 15.218], ["Al", 4.049, 0.359, 16.115], ["Al", 4.049, 3.199, 16.585], ["Ni", 2.024, 1.735, 16.593], ["Ni", 2.024, 4.347, 17.464], ["Al", 4.049, 5.757, 17.853], ["Ni", 4.049, 1.13, 18.371], ["Al", 2.024, 2.427, 18.875], ["Ni", 4.049, 3.774, 19.278], ["Al", 2.024, 5.144, 19.768], ["Ni", 2.024, 0.415, 20.255], ["Al", 4.049, 1.763, 20.752], ["Ni", 2.024, 3.129, 21.226], ["Al", 4.049, 4.466, 21.679], ["Ni", 2.024, 5.802, 22.17], ["Al", 2.024, 1.087, 22.645], ["Ni", 4.049, 2.438, 23.12], ["Al", 2.024, 3.786, 23.607]], "upper_crystal": {"fills_the_heights_above_A": 23.839, "vectors_A": [[-4.05, 0.0, 0.0], [2.025, -6.075, 0.0], [0.0, 2.7, 0.9546]], "atoms_A": [["Ni", 4.049, 1.088, 18.35], ["Al", 4.049, 1.763, 20.736]]}}, "notes_on_the_results": {"doubts": ["Few or none of the search's random starts led straight to this form, so a lower one may well exist."]}, "run_times": ["r²SCAN relaxation between two leads, in our DFT code (70 atoms): 10 s on one H200.", "r²SCAN relaxation of a bicrystal and its third vector, in our DFT code, 2 runs (168 atoms): 56 to 112 s each on 32 vCPUs (AMD EPYC, AMD EPYC 9755).", "r²SCAN relaxation between two leads, in our DFT code, 2 runs (70 to 210 atoms): 47 to 867 s each on 32 vCPUs (AMD EPYC, Intel Xeon).", "r²SCAN transmission in our DFT code, 2 runs (102 to 306 atoms): 58 to 275 s each on one H100.", "PBEsol transmission in our DFT code, 2 runs (102 to 306 atoms): 52 to 269 s each on one H100.", "LAK transmission in our DFT code, 2 runs (102 to 306 atoms): 83 to 658 s each on one H100.", "r²SCAN transmission in our DFT code (102 atoms): 524 s on 32 vCPUs (AMD EPYC 9755).", "PBEsol transmission in our DFT code (102 atoms): 582 s on 32 vCPUs (Intel Xeon).", "LAK transmission in our DFT code (102 atoms): 718 s on 32 vCPUs (Intel Xeon).", "r²SCAN relaxation of a bicrystal and its third vector, in our DFT code, 2 runs (56 atoms): 34 to 123 s each on 16 vCPUs (Intel Xeon, Intel Xeon 6975P-C)."]}